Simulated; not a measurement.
{"formula": "Ca3TeO6", "space_group": "P2_1/c", "property": "point defect", "of": {"defect": "Ca vacancy", "site": ["Ca", "2a", 0, 0, 0]}, "method": {"name": "r²SCAN supercell at one k-point, searched from several starting structures in PBEsol, corrected for its size, and set against HSE06's band edges", "program": "VASP 6.6.1, with our DFT code for the band edges and the permittivity, and pydefect 0.10.1 for the correction", "known_error": "This sort of defect wasn't checked systematically, but donors' levels deeper than 0.1 eV were 0.4 eV from measured ones on average, and anion vacancies' 0.6 eV; formation energies were 0.5 eV off for Schottky and Frenkel pairs, nearly all in halides, and a like calculation of neutral oxygen vacancies was 0.8 eV off."}, "notes": ["Each charge's spin was chosen at a k-point that splits degenerate levels, and in PBEsol unless another came close there, so a higher one may be the true one. Only the nearest neighbours are listed, so longer bonds may be left out.", "The remaining notes are on the crystal's structure and ground state.", "The gap in r²SCAN is typically 20 to 30% too narrow, by our tests."], "caution": "Some of these results are doubtful; see the notes after them.", "values": {"stable_charges": null, "transition_levels": null, "formation_energy_with_fermi_level_at_valence_band_top_eV": null, "formation_energy_with_fermi_level_in_mid_gap_eV": null}, "structure": {"cell": {"a": 5.566, "b": 5.812, "c": 9.742, "beta": 124.55}, "sites": [["Ca", "2a", 0, 0, 0], ["Ca", "4e", 0.2288, 0.0549, 0.745], ["Te", "2d", 0.5, 0, 0.5], ["O", "4e", 0.1689, 0.1784, 0.4505], ["O", "4e", 0.26, 0.7258, 0.43], ["O", "4e", 0.3885, 0.0542, 0.2752]], "relaxed_in": "r²SCAN", "starting_structure": "a calculated one from the Materials Project"}, "ground_state": {"method": "r²SCAN", "program": "our DFT code", "energy_above_hull_meV_per_atom": 0, "magnetic_order": "none"}, "notes_on_the_results": {"notes": ["Charges from +4 to −2 were calculated, in a supercell of 80 atoms whose images lie 11.1 Å apart. There, at one mean-value k-point, away from Γ, VASP relaxed 56 defect structures with PBEsol, and then, with r²SCAN, the best at each charge that the defect held. A relaxation stops, often at its first step in the second functional, once it is predicted to gain under 4 meV more in the first or 8 meV in the second, and that gain is counted. One that runs out of steps may have up to 50 meV left. The size correction (after Kumagai and Oba) uses a static permittivity of 11.5 to 17.8 by axis. Of two sites it is on the one that is lowest at a charge of −2, by 0.34 eV in PBEsol. Its other charges were started only there, and on another site its levels may differ.", "The band edges are HSE06's, by our DFT code, 5.5 eV apart. Aligned by the mean electrostatic potential, HSE06's valence-band top lies 0.82 eV below r²SCAN's, and its conduction-band bottom 0.32 eV above r²SCAN's, whose gap is 4.31 eV with the supercell's settings. These values leave out spin–orbit coupling, which hardly changes the ground state's gap. Unless it is said below, a deep level stays put while those edges move, so its depth changes by that edge's shift.", "The defect's levels aren't settled, since at a charge of −2 a run didn't finish or didn't settle.", "The study goes on without counting those runs of the defect, so none of the numbers below is settled. As the Fermi level rises through the gap, the defect's charge goes from +4 to +2, then +1, then −1, then −2. (+4/+2) isn't settled: at a charge of +3, its electron might trap itself in so polar a crystal, and no distortion that would trap it was calculated. Whatever that state's energy, the charges +4 and +2 cross 0.72 eV above the valence-band top and 4.74 eV below the conduction-band bottom. The charge of +2 may not be stable at all, since the state at a charge of +3 may lie lower. (+2/+1) lies 0.83 eV above the valence-band top and 4.62 eV below the conduction-band bottom. (+1/−1) isn't settled: it comes out 0.84 eV above the valence-band top and 4.61 eV below the conduction-band bottom, but would move towards the trapped hole's level by as much as that one is too deep, divided by its change of charge. The crossing (+1/−2) doesn't depend on that, and lies 1.06 eV above the valence-band top. (−1/−2) lies 1.51 eV above the valence-band top and 3.94 eV below the conduction-band bottom: its hole traps itself on a single O (one with 3 Ca and 1 Te neighbours). That comes from the closed shell's own orbital, counted from the band edge, which avoids the self-interaction that spreads such a carrier. This level moves with that edge, so HSE06's shift is no part of its depth.", "At a charge of −2, its 6 nearest O (at first 2.26 to 2.32 Å away) move about 0.05 Å outwards. At a charge of +1, with one unpaired electron and 82% of the atoms' spin on two O, one O atom nearby moves 1.6 Å towards the site, and then has 1 O at 1.35 Å. At a charge of +2, with two unpaired electrons and 79% of the atoms' spin on two O, one O atom nearby moves 1.9 Å towards the site, and then has 1 O at 1.25 Å. At a charge of +4, one O atom nearby moves 2.3 Å, into the empty site, and then has 2 O at 1.41 to 1.45 Å, while one other O atom moves 1.6 Å, and 4 atoms have between them formed 3 O–O bonds of 1.41 to 1.49 Å. At a charge of −1 the defect has the trapped hole. 68% of its orbital is on one O, with 23% on another O nearby. The first O's bond to Te, of 1.89 Å, lengthens by 0.06 Å, and its 3 bonds to Ca, of 2.27 to 2.78 Å, lengthen by between 0.03 and 0.42 Å. The O moves 0.25 Å relative to those neighbours.", "Formation energy, not settled: 0.66 eV with the Fermi level in mid-gap (0.66 eV at the valence-band top and −4.79 eV at the conduction-band bottom), under the conditions of growth that favour the defect most, with a chemical potential, counted from the element at 0 K, of −6.04 eV for Ca, in equilibrium with O₂ gas at 1000 K and 1 bar and solid Ca₅Te₃O₁₄ from the Materials Project. Under the conditions that favour it least, it costs 1.89 eV more. Where the energy is below zero, the defect would form until it had moved the Fermi level.", "At a charge of −1 the defect can capture an electron from the conduction-band bottom, which frees 3.94 eV. Its luminescence isn't settled, since its levels aren't, so these numbers are only for information. The atoms then move, by 2.9 amu^½ Å in mass-weighted distance, and give 1.35 eV to phonons, so the emission peaks at 2.59 eV. Of that relaxation, 0.38 eV is the correction for the cell's size, mostly for the ions' polarisation beyond it. The motion and its forces are only those within the cell. By the forces that set off that motion, the phonons' mean energy is 55 meV, and so the Huang–Rhys factor is 25. That makes the band 0.64 eV wide at half its height in the cold, and 0.72 eV at 300 K. The two states' parabolas cross 1.2 eV up, which is the classical barrier to capture without light. Any error in HSE06's gap passes into these energies.", "At a charge of +4 and −2 at least one starting structure didn't settle, or rearranged the whole cell, and is left out. At a charge of 0 or above, the vacancy's holes can bond the anions around it in many ways. So further starting structures brought those anions together, or moved one towards the empty site. The most promising new structures, if any, were also relaxed in r²SCAN, and count where it finds them clearly lower. A still lower one isn't ruled out.", "These further numbers aren't settled. A state at a charge of +3 isn't counted, since this method can't put a further, loosely held hole on the same footing as the trapped first one. If it is counted, then by r²SCAN's own states, at +4, +3, +2, +1, 0, −1 and −2, without the trapped one, the metastable (+4/+3) lies 0.81 eV above the valence-band top.", "Another form of this crystal is 2 meV per atom lower, so this one may be unstable to a distortion that this supercell can't hold."]}, "run_times": {"this_property": ["Our DFT code, r²SCAN single point (20 atoms, 36 k-points): 16 s on 4 vCPUs (AMD EPYC).", "Our DFT code, HSE06 single point with band energies (20 atoms, 24 k-points, bands at 5 k-points): 96 s on 16 vCPUs (AMD EPYC).", "Our DFT code, r²SCAN single point with band energies (20 atoms, 72 k-points, bands at 4 k-points): 18 s on 4 vCPUs (AMD EPYC).", "Our DFT code, r²SCAN DFPT Γ-point phonons, permittivity and Born charges with their ground state (20 atoms, 36 k-points, further k-points of its own for the field's response): 42 s on 16 vCPUs (AMD EPYC).", "pydefect, finite-size charge corrections, 60 runs: 2 to 4 s each on 4 vCPUs, summing to 2.4 min.", "Its runs, timed or not, include those on the perfect crystal, and any on an element, but not those behind its hull of competing phases."]}}